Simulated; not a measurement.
{"formula": "Sr2InSn", "space_group": "P4/mmm", "property": "electric field gradients and quadrupole couplings", "method": {"name": "r²SCAN", "program": "dft", "known_error": "In our tests on 74 crystals, 83 quadrupole couplings of various elements lay typically 10% from the measured ones, and within 25% four times in five, though small ones can be far off."}, "notes": ["The gradients are for atoms at rest. Vzz is the tensor's principal value of largest size. A coupling is the size of eQVzz/h, for the isotope's tabulated quadrupole moment Q (Stone, IAEA, INDC(NDS)-0833, 2021).", "Spin–orbit coupling is left out, which can move the gradients at and beside In and Sn. In our tests it moved some heavy elements' by next to nothing, and Bi's in Bi₂Se₃ by over half."], "caution": "Some of these results are doubtful; see the notes after them.", "values": {"sites": {"Sr": {"Vzz_1e21_V_per_m2": -1.26, "asymmetry": 0.6, "isotope": "87Sr", "quadrupole_coupling_size_MHz": 9.27, "highest_NQR_line_MHz": 1.5}, "In": {"Vzz_1e21_V_per_m2": -5.13, "asymmetry": 0.0, "Vzz_axis": "along c", "isotope": "115In", "quadrupole_coupling_size_MHz": 95.7, "highest_NQR_line_MHz": 16.0}, "Sn": {"Vzz_1e21_V_per_m2": 3.21, "asymmetry": 0.0}}}, "structure": {"cell": {"a": 5.722, "c": 4.058}, "sites": [["Sr", "2e", 0, 0.5, 0.5], ["In", "1a", 0, 0, 0], ["Sn", "1c", 0.5, 0.5, 0]], "relaxed_in": "r²SCAN", "starting_structure": "a calculated one from the Alexandria database"}, "ground_state": {"method": "r²SCAN", "program": "dft", "energy_above_hull_meV_per_atom": 115, "magnetic_order": "none"}, "notes_on_the_results": {"notes": ["By Löwdin's projections, In's p orbital along the axis of Vzz holds 0.73 electrons, and the two across it 0.67 each on average. These counts move charge from anions to cations, so they compare only between sites with like neighbours, and to about 0.03 electron. In our tests an imbalance of under 0.2 electron followed the gradient poorly.", "At Sr and Sn, a coarser mesh of k-points may change the gradient by up to a quarter, or by 0.04 × 10²¹ V/m² where it is small.", "The remaining notes are on the crystal's structure and ground state.", "Another structure of this formula, one from Alexandria in space group P2_1/m, lies 105 meV per atom below the crystal."]}, "run_times": {"this_property": ["r²SCAN single point with electric field gradients (4 atoms, 7,448 k-points): 23 s on 16 vCPUs (Intel Xeon).", "r²SCAN single point with electric field gradients (4 atoms, 2,744 k-points): 61 s on 4 vCPUs (Intel Xeon).", "r²SCAN single point (4 atoms, 1,568 k-points): 18 s on 4 vCPUs (Intel Xeon).", "Together these used 11 vCPU-minutes."]}}